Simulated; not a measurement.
{"formula": "CsHF2", "space_group": "I4/mcm", "property": "spin–orbit splittings at the band edges", "method": {"name": "r²SCAN with spin–orbit coupling", "program": "dft", "known_error": "In our tests on 11 semiconductors with no atom heavier than tellurium, r²SCAN's split-off energies were typically 5% under the measured ones (in Carrier and Wei, arXiv:cond-mat/0403409), while its gaps are usually too narrow, and its spin splittings have had only one test against measurement (Sakano et al., arXiv:1205.3005)."}, "notes": ["The bands, and so the gap, were made self-consistent with spin–orbit coupling, with no atom moved.", "The crystal has an inversion, which with time reversal keeps every level twofold, so no band's spins are split.", "The remaining notes are on the crystal's structure and ground state.", "The gap of a halide in r²SCAN is typically 25 to 35% too narrow, by our tests."], "caution": "Some of these results are doubtful; see the notes after them.", "structure": {"cell": {"a": 6.116, "c": 7.815}, "sites": [["Cs", "4a", 0, 0, 0.25], ["H", "4d", 0, 0.5, 0], ["F", "8h", 0.1316, 0.6316, 0]], "relaxed_in": "r²SCAN", "starting_structure": "a calculated one from the Materials Project"}, "values": {"r²SCAN_gap_without_the_coupling_eV": 7.33, "r²SCAN_gap_with_the_coupling_eV": 7.3, "valence_top_at": "Γ", "conduction_bottom_at": "Γ", "valence_spin_splitting_meV": 0, "valence_spin_splitting_coefficient_α_eV_Å": 0, "conduction_spin_splitting_meV": 0, "conduction_spin_splitting_coefficient_α_eV_Å": 0}, "ground_state": {"method": "r²SCAN", "program": "dft", "energy_above_hull_meV_per_atom": 0, "magnetic_order": "none"}, "notes_on_the_results": {"notes": ["Without the coupling, the valence edge at Γ has three levels within 109 meV. With it, the second pair of levels there lies 85 meV lower than the first, and the third 205 meV lower. The closest fit to one threefold level has a split-off energy of 142 meV. That doesn't count as a value, since without the coupling another level lies only 166 meV beyond them, and may be among those pairs.", "Without the coupling, the conduction edge isn't a threefold level that lies clear of the other bands, so it gets no split-off energy."]}, "run_times": {"this_property": ["r²SCAN+SOC single point with band energies (8 atoms, 75 k-points, with a search for the band edges over many further k-points): 7 s on 16 vCPUs (AMD EPYC)."]}}